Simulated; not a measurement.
{"formula": "LaMg3Ag4", "space_group": "R-3m", "property": "relaxed structure and formation energy", "method": {"name": "r²SCAN", "program": "dft", "known_error": "On alloys and other crystals with few anions or none in our tests, it missed measured formation enthalpies by 0.05 eV per atom and volumes by 1.5% on average. Its competing phases and elements may have used any of our builds. Put on one zero, their energies agreed within 0.13 meV per atom in nine of ten, but about one magnetic run in fifty ended in another state."}, "notes": ["A learned potential took the relaxation's first steps, and DFT finished it. No distortion of lower symmetry was looked for, except any that an order of spins or orbitals brings, so the crystal may be unstable against one.", "The hull is built from a list of measured and predicted phases of these elements, in the same method. Most of those were relaxed by a learned potential and then loosely by DFT, which in a few left the potential's cell as it was.", "In our tests the cohesive energies of 22 transition metals missed by 0.4 eV per atom on average, and a compound carries its elements' errors in proportion.", "The states at the Fermi level are averaged over about 0.1 eV.", "A label such as Mg1 counts that element's sites, in the structure's order.", "The formation energy is relative to double hcp La, hcp Mg and fcc Ag.", "Our list of phases has no other structure of this formula, so none was compared."], "values": {"formation_energy_eV_per_atom": -0.199, "energy_above_hull_meV_per_atom": 53, "cohesive_energy_eV_per_atom": 2.77, "band_gap_eV": 0.0, "states_at_fermi_level_per_eV_per_atom": 0.62, "unenhanced_sommerfeld_coefficient_mJ_per_K2_per_mol_of_atoms": 1.46, "density_g_per_cm3": 6.24, "volume_Å3_per_atom": 21.41, "magnetic_order": "none", "dimensions_of_bonding": 3, "is_polar": false, "nearest_neighbours_Å": {"Mg–Ag": 2.7, "La–Ag": 3.25}, "neighbours": {"La": "8 Ag (6 at 3.25 and 2 at 3.45 Å) and 6 Mg at 3.73 Å", "Mg1": "8 Ag (2 at 2.70 and 6 at 2.90 Å)", "Mg2": "7 Ag (3 at 2.82, 3 at 2.85 and 1 at 2.96 Å), 3 Mg at 3.33 Å and 3 La at 3.73 Å", "Ag1": "7 Mg (3 at 2.85, 3 at 2.90 and 1 at 2.96 Å), 6 Ag (3 at 3.18 and 3 at 3.41 Å) and 1 La at 3.45 Å", "Ag2": "4 Mg (1 at 2.70 and 3 at 2.82 Å), 3 Ag at 3.18 Å and 3 La at 3.25 Å"}, "lowest_mixture_of_other_formulas": [{"formula": "LaMg2Ag4", "space_group": "I4/mmm", "share_of_atoms": 0.656, "formation_energy_eV_per_atom": -0.273, "structure_is_from": "OQMD"}, {"formula": "LaMg4Ag2", "space_group": "P4_2/mnm", "share_of_atoms": 0.219, "formation_energy_eV_per_atom": -0.213, "structure_is_from": "Alexandria"}, {"formula": "MgAg", "space_group": "Pm-3m", "share_of_atoms": 0.125, "formation_energy_eV_per_atom": -0.211, "structure_is_from": "the Materials Project"}], "energy_above_that_mixture_meV_per_atom": 53}, "structure": {"cell": {"a": 4.698, "c": 26.891}, "sites": [["La", "3a", 0, 0, 0], ["Mg", "3b", 0, 0, 0.5], ["Mg", "6c", 0, 0, 0.2383], ["Ag", "6c", 0, 0, 0.1282], ["Ag", "6c", 0, 0, 0.3997]], "relaxed_in": "r²SCAN", "before_relaxation": {"source": "a calculated one from the Alexandria database", "space_group": "R-3m", "cell": {"a": 4.764, "c": 26.521}, "sites": [["La", "3a", 0, 0, 0], ["Mg", "3b", 0, 0, 0.5], ["Mg", "6c", 0, 0, 0.2408], ["Ag", "6c", 0, 0, 0.1284], ["Ag", "6c", 0, 0, 0.3973]]}}, "notes_on_the_results": {"notes": ["No lower state came from starting with parallel or opposed spins."]}, "run_times": {"relaxation_and_ground_state": ["The learned potential PET-MAD, first guess at the structure, which DFT may not use (8 atoms): 11 s on 4 vCPUs (AMD EPYC).", "r²SCAN single point, 7 runs (8 atoms): from 7 s (242 k-points, light settings) to 14 s (578 k-points) on 4 vCPUs (AMD EPYC), summing to 71 s.", "r²SCAN single point, 3 runs (16 atoms, spin-polarised, light settings): from 9 s (121 k-points) to 18 s (128 k-points) on 16 vCPUs (AMD EPYC), summing to 43 s.", "r²SCAN relaxation, 2 runs (8 atoms): 9 s (256 k-points, 6 steps) and 13 s (578 k-points, 5 steps) on 16 vCPUs (AMD EPYC).", "r²SCAN single point with band energies (8 atoms, 338 k-points, bands at 154 k-points): 8 s on 16 vCPUs (AMD EPYC).", "Together these used 25 vCPU-minutes."]}}